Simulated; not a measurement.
{"formula": "Sc3Zr2TaN6", "space_group": "C2/m", "property": "Bader charges", "method": {"name": "r²SCAN, with Bader's analysis of the density", "program": "our DFT code", "known_error": "In our tests on over 100 crystals, our DFT code's and VASP's mean charges of an element differed by 0.01 e in the median, and by about 0.3 e at most, in perchlorates, where our DFT code's match a calculation with all the electrons."}, "notes": ["A Bader charge is not an oxidation state: in a salt it's usually smaller, and in an alloy it also counts how the atoms share the space.", "Our own script averages the atoms' charges, and gives any maximum of the density on a bond between two like atoms of a non-metal or metalloid to those atoms.", "Electrons between the atoms, as in an electride, count as an atom's unless the density has a maximum there.", "The values leave out spin–orbit coupling."], "values": {"mean_charges_e": {"Sc": 1.79, "Zr": 2.05, "Ta": 2.11, "N": -1.93}, "mean_basin_volumes_Å3": {"Sc": 8.8, "Zr": 11.1, "Ta": 11.3, "N": 12.8}}, "structure": {"cell": {"a": 5.5, "b": 9.522, "c": 5.534, "beta": 109.4}, "sites": [["Sc", "2a", 0, 0, 0], ["Sc", "4g", 0, 0.3331, 0], ["Zr", "4h", 0, 0.167, 0.5], ["Ta", "2d", 0, 0.5, 0.5], ["N", "4i", 0.2567, 0, 0.749], ["N", "8j", 0.246, 0.3368, 0.7478]], "relaxed_in": "r²SCAN", "starting_structure": "a calculated one from the Alexandria database"}, "ground_state": {"method": "r²SCAN", "program": "our DFT code", "energy_above_hull_meV_per_atom": 62, "magnetic_order": "none"}, "run_times": {"this_property": ["Our DFT code, r²SCAN single point with Bader charges (12 atoms, 9×9×9 k-mesh): 14 s on 16 vCPUs (AMD EPYC)."]}}